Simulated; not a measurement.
{"formula": "K2VOF5", "space_group": "Cm", "property": "effective masses", "method": {"name": "r²SCAN without spin–orbit coupling or phonons, as the bare bands' conductivity masses, averaged over each edge's carriers at 300 K", "program": "The DFT code and BoltzTraP2 26.3.1"}, "notes": ["A carrier's mass is the harmonic mean over directions.", "The distance to the next band is the least at one k-point, among the states within 0.1 eV of the edge.", "A density-of-states mass gives the effective density of states at 300 K, and can lie under the conductivity mass where a band isn't parabolic.", "Values are capped at 50 mₑ. A heavier mass is only rough, and the interpolation's noise can make it far too light.", "Coordinates of k are in the reciprocal axes of the conventional cell.", "The remaining notes are on the crystal's structure and ground state.", "In a chromate or an alkali metal's vanadate, the gap in r²SCAN can be too wide, as four were by 15 to 23% in our tests."], "caution": "Some of these results are doubtful; see the notes after them.", "values": {"electron_mass_mₑ": "over 50", "electron_masses_by_direction_mₑ": {"at 22° from c": "over 50", "along b": "over 50", "at 17° from [101]": "over 50"}, "electron_density_of_states_mass_mₑ": 41, "effective_density_of_conduction_states_at_300_K_per_cm3": 6.6e+21, "conduction_bottom_at": "zone-boundary point k = (0, 0, 0.5)", "distance_to_the_next_conduction_band_eV": 0.91, "hole_mass_mₑ": "over 50", "hole_masses_by_direction_mₑ": {"at 8° from [10−1]": 33, "at 21° from [101]": 46, "along b": "over 50"}, "hole_density_of_states_mass_mₑ": 35, "effective_density_of_valence_states_at_300_K_per_cm3": 5.2e+21, "valence_top_at": "zone-boundary point k = (0.5, 0.5, 0)", "distance_to_the_next_valence_band_eV": 0.01}, "structure": {"cell": {"a": 5.964, "b": 10.342, "c": 4.793, "beta": 90.1}, "sites": [["K", "4b", 0, 0.1653, 0], ["V", "2a", 0.4907, 0, 0.4964], ["O", "2a", 0.27, 0, 0.3046], ["F", "2a", 0.7671, 0, 0.7299], ["F", "4b", 0.1389, 0.3714, 0.3059], ["F", "4b", 0.3881, 0.1245, 0.7414]], "relaxed_in": "r²SCAN", "starting_structure": "a calculated one from the Alexandria database"}, "ground_state": {"method": "r²SCAN", "program": "dft", "energy_above_hull_meV_per_atom": 45, "magnetic_order": "none"}, "notes_on_the_results": {"notes": ["Electrons, whose edge lies at the zone-boundary point k = (0, 0, 0.5): 190 mₑ at 22° from c, 210 along b and 510 at 17° from [101], with a harmonic mean of 250. Their density-of-states mass, with all bands and valleys, is 41.0 mₑ. At the edge's own wavevector, the next band lies 0.95 eV higher. Among the states within 0.1 eV of the edge, that vertical distance falls to about 0.91 eV.", "Holes, whose edge lies at the zone-boundary point k = (0.5, 0.5, 0): 32.9 mₑ at 8° from [10−1], 46.0 at 21° from [101] and 330 along b, with a harmonic mean of 54. Their density-of-states mass, with all bands and valleys, is 35.2 mₑ. At the edge's own wavevector, the next band lies 0.13 eV lower. Among the states within 0.1 eV of the edge, that vertical distance falls to about 0.01 eV.", "The remaining notes are on the crystal's structure and ground state.", "The crystal lies 45 meV per atom above another structure of this formula, one from Alexandria in space group I4mm."], "on_the_method": {"known_error": "We have no test on bands as narrow as its electrons' and holes', whose masses depend strongly on the functional, and whose real carriers often hop as small polarons."}}, "run_times": {"this_property": ["r²SCAN single point with band energies, 3 runs (9 atoms, 64 k-points): from 11 s (bands at 2 k-points) to 23 s (bands at 109 k-points) on 4 vCPUs (Intel Xeon), summing to 48 s.", "r²SCAN single point with band energies, 2 runs (9 atoms, 64 k-points, bands at 320 k-points): 22 to 25 s each on 16 vCPUs (Intel Xeon).", "BoltzTraP2, band interpolation and Boltzmann transport (9 atoms, 6 bands, 109 irreducible k-points): 7 s on 4 vCPUs (AMD EPYC).", "Together these used 16 vCPU-minutes."]}}